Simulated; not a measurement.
{"formula": "PaP2O6F2", "space_group": "P-3m1", "property": "orbital make-up of the electronic states", "method": {"name": "r²SCAN+rVV10, with Löwdin's projections of the states", "program": "our DFT code", "known_error": "In our tests on 61 crystals, our DFT code and VASP agreed within 0.05 eV on a centre and 1 point on a share nine times in ten, but another choice of orbitals often changes a share by 10 to 60% of itself, and typically moves a centre by 0.1 eV, or by 0.3 for an early metal's d and 0.7 for a metal's p."}, "notes": ["Our DFT code projects the states on free atoms' orbitals, made orthogonal by Löwdin's method, and our own script averages over energy, so counts and shares are approximate.", "A shell's centre is the mean energy of the middle 80% of its filled states, over all its element's atoms, and its marks are the means around their 10% and 90% points. Its count includes its share of the bonds, so a formally empty shell has one too.", "Energies are from the valence-band top, and states are counted down to −12 eV. A shell may have gaps between its marks, so its centre is a mean and needn't be a level. Weight in a distant band can pull a mark far out, and the centre too.", "In reality the 5f states of Pa are much changed by spin–orbit coupling and by correlation, which are left out, so their figures are only a rough guide.", "The shares of the highest filled and the lowest empty state are means over any states that are degenerate with them. Those within 0.3 eV can differ, since a flatter band nearby can outweigh that state.", "The rest of the states lies in shells that aren't named, such as most elements' outer s, or in no orbital, as between the atoms. Most metals' empty p shells aren't projected on, so their neighbours' counts and shares take in part of that weight.", "The d shell of Pa is wide enough to take in part of the neighbours' states, so its weight in the filled states can be too high.", "The remaining notes are on the crystal's structure and ground state.", "Few compounds of Pa have been made, so a missing competing phase is likelier than usual.", "A partly filled 5f shell has several states in r²SCAN, and a calculation can end in one that is up to 0.1 eV per atom above the lowest, with another gap and another ranking of the magnetic orders.", "r²SCAN puts the filled 5f levels of protactinium too high and the empty ones too low, so the real gap may be much wider than r²SCAN's, as it was by 1.5 to 2 eV in our tests of three dioxides.", "With spin–orbit coupling a gap in r²SCAN+rVV10 is usually too narrow, so it needn't be nearer the real one than the gap without.", "r²SCAN+rVV10 can choose the wrong magnetic order, or give one to a crystal that really has none."], "caution": "Some of these results are doubtful; see the notes after them.", "structure": {"cell": {"a": 5.823, "c": 5.169}, "sites": [["Pa", "1a", 0, 0, 0], ["P", "2d", "1/3", "2/3", 0.3136], ["O", "6i", 0.1886, 0.8114, 0.2369], ["F", "2d", "1/3", "2/3", 0.6146]], "relaxed_in": "r²SCAN+rVV10", "starting_structure": "a calculated one, made by putting other elements into a structure from the Materials Project or the Crystallography Open Database and relaxing it with the learned potential PET-OMat"}, "values": {"filled_shells": {"Pa 6d": {"electrons_per_atom": 1.3, "centre_eV": -7.22, "lower_mark_eV": -10.1, "upper_mark_eV": -4.9}, "Pa 5f": {"electrons_per_atom": 1.7, "centre_eV": -2.27, "lower_mark_eV": -7.7, "upper_mark_eV": 0.0}, "P 3p": {"electrons_per_atom": 1.0, "centre_eV": -8.62, "lower_mark_eV": -10.1, "upper_mark_eV": -5.9}, "O 2p": {"electrons_per_atom": 4.8, "centre_eV": -6.02, "lower_mark_eV": -9.3, "upper_mark_eV": -4.2}, "F 2p": {"electrons_per_atom": 5.3, "centre_eV": -8.33, "lower_mark_eV": -11.0, "upper_mark_eV": -6.0}}, "shares_within_0.3_eV_of_the_valence_band_top_percent": {"Pa 5f": 99}, "shares_within_0.3_eV_of_the_conduction_band_bottom_percent": {"Pa 5f": 90, "O 2p": 3, "P 3p": 1, "Pa 6d": 1, "the rest": 6}, "shares_of_the_highest_filled_state_percent": {"Pa 5f": 99}, "shares_of_the_lowest_empty_state_percent": {"Pa 5f": 91, "O 2p": 1, "P 3p": 1, "the rest": 7}, "other_spins_edge_below_the_valence_band_top_eV": 3.64, "other_spins_edge_above_the_conduction_band_bottom_eV": 0.31, "top_and_bottom_have_opposite_spins": false}, "ground_state": {"method": "r²SCAN+rVV10", "program": "our DFT code", "energy_above_hull_meV_per_atom": 12, "magnetic_order": "ferromagnetic", "kind_of_order_is_decided_in_this_method": false}, "notes_on_the_results": {"notes": ["What a shell has below the lowest energy that is counted, as in the 2s bands of N, O and F, is left out, so its count can be short. That limit may run through a band here, so the marks and centres of P 3p and F 2p may depend on it.", "The remaining notes are on the crystal's structure and ground state.", "The crystal's relaxation moved far from the starting structure.", "The ground state's moments on protactinium are the spins alone, without the orbital moments that spin–orbit coupling brings. The real moments on protactinium, and their order, may be quite different, or they may vanish.", "The magnetic order is undecided, since the lowest states are too close to rank with confidence.", "The gap depends on the order: in r²SCAN+rVV10 and on the same k-points, another state, with opposed spins and no net moment, has a gap that is 0.09 eV wider."]}, "run_times": {"this_property": ["Our DFT code, r²SCAN+rVV10 single point with density of states (11 atoms, 5×5×5 k-mesh, 11×11×11 k-mesh for the density of states, spin-polarised): 31 s on 16 vCPUs (Intel Xeon)."]}}